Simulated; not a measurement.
{"formula": "K3B6O10Br", "space_group": "R3m", "property": "relaxed structure and ground state", "method": {"name": "PBE+D3", "program": "dft", "in_general": "The crystal is relaxed with density functional theory in a plane-wave PAW code, using PBE+D3, with spin. That is PBE, a GGA functional, with the D3(BJ) correction for dispersion forces. DFT starts from a learned potential's guess (PET-MAD or PET-OMat) where that lies near the starting structure, and from the starting structure too where the guess goes far. A few collinear magnetic orders are tried wherever a moment survives, and the relaxation keeps the starting symmetry unless such an order lowers it. All this is at 0 K, for perfectly ordered crystals, without zero-point energy, spin–orbit coupling or a Hubbard U."}, "values": {"volume_Å3_per_atom": 13.21, "density_g_per_cm3": 2.65, "formation_energy_eV_per_atom": -2.394, "band_gap_eV": 5.3, "least_direct_gap_eV": 5.3, "magnetic_order": "none"}, "structure": {"cell": {"a": 10.151, "c": 8.88}, "sites": [["K", "9b", 0.1531, 0.8469, 0], ["B", "9b", 0.15, 0.85, 0.5544], ["B", "9b", 0.2461, 0.7539, 0.3366], ["O", "3a", 0, 0, 0.663], ["O", "9b", 0.2224, 0.7776, 0.4939], ["O", "18c", 0.1001, 0.4324, 0.2576], ["Br", "3a", 0, 0, 0.2191]], "relaxed_in": "PBE+D3", "starting_structure": "a measured one from the Crystallography Open Database", "before_relaxation": {"space_group": "R3m", "cell": {"a": 10.125, "c": 8.869}, "sites": [["K", "9b", 0.1531, 0.8469, 0], ["B", "9b", 0.1499, 0.8501, 0.5553], ["B", "9b", 0.2463, 0.7537, 0.3378], ["O", "3a", 0, 0, 0.6652], ["O", "9b", 0.2218, 0.7782, 0.4939], ["O", "18c", 0.1006, 0.4331, 0.2584], ["Br", "3a", 0, 0, 0.2214]]}}, "measured": ["Measured at an unlisted temperature: a = 10.125 Å and c = 8.869 Å (Xia et al., Journal of Applied Crystallography, 2016; COD 2300613). The relaxed volume is 0.6% larger. In the measured cell, the relaxed fractional coordinates put every atom within 0.02 Å of its measured place."], "notes_on_the_results": {"notes": ["Relaxed K₃B₆O₁₀Br: space group R3m, 20 atoms in the primitive cell, 13.21 Å³ per atom, 2.65 g/cm³", "Neighbours: K has 6 O (4 at 2.80 and 2 at 2.86 Å) and 2 Br at 3.32 and 3.33 Å. B1 has 3 O (2 at 1.37 and 1 at 1.38 Å). B2 has 4 O (1 at 1.46, 2 at 1.47 and 1 at 1.53 Å). O1 has 3 B at 1.53 Å. O2 and O3 have 2 B at 1.37 to 1.47 Å (125 to 130° apart) and 2 K at 2.80 to 2.86 Å. Br has 6 K (3 at 3.32 and 3 at 3.33 Å). The shortest K–B distance is 3.15 Å.", "Formation energy: −2.394 eV per atom, from bcc K (space group Im-3m), α-rhombohedral B (space group R-3m), O₂ molecules and solid Br₂ (space group Cmce).", "Magnetism: no moments survive from a start with parallel spins.", "Band gap (PBE+D3): 5.30 eV, direct, at Γ."]}, "run_times": {"this_calculation": ["PBE+D3 single point, 2 runs (20 atoms): 12 s (54 k-points, spin-polarised) and 12 s (160 k-points) on 4 vCPUs (AMD EPYC).", "PBE+D3 relaxation (20 atoms, 54 k-points, 6 steps): 11 s on 4 vCPUs (AMD EPYC).", "PBE+D3 single point with band energies, 2 runs (20 atoms, 54 k-points): 7 s (bands at 3 k-points) and 12 s (bands at 39 k-points) on 4 vCPUs (AMD EPYC).", "s-dftd3, D3 dispersion energies at several volumes (20 atoms): 1 s on 4 vCPUs (AMD EPYC).", "Together these used 3.7 vCPU-minutes."]}}